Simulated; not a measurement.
{"formula": "CsZn4As3", "space_group": "P4/mmm", "property": "spin–orbit splittings at the band edges", "method": {"name": "r²SCAN with spin–orbit coupling", "program": "dft", "known_error": "In our tests on 11 semiconductors with no atom heavier than tellurium, r²SCAN's split-off energies were typically 5% under the measured ones (in Carrier and Wei, arXiv:cond-mat/0403409), while its gaps are usually too narrow, and its spin splittings have had only one test against measurement (Sakano et al., arXiv:1205.3005)."}, "notes": ["The bands, and so the gap, were made self-consistent with spin–orbit coupling, with no atom moved.", "The crystal has an inversion, which with time reversal keeps every level twofold, so no band's spins are split."], "caution": "Some of these results are doubtful; see the notes after them.", "values": {"r²SCAN_gap_without_the_coupling_eV": 0.2, "r²SCAN_gap_with_the_coupling_eV": 0.11, "valence_top_at": "Γ", "conduction_bottom_at": "Γ", "valence_spin_splitting_meV": 0, "valence_spin_splitting_coefficient_α_eV_Å": 0, "conduction_spin_splitting_meV": 0, "conduction_spin_splitting_coefficient_α_eV_Å": 0}, "structure": {"cell": {"a": 4.171, "c": 10.708}, "sites": [["Cs", "1a", 0, 0, 0], ["Zn", "4i", 0, 0.5, 0.3473], ["As", "1b", 0, 0, 0.5], ["As", "2h", 0.5, 0.5, 0.2206]], "relaxed_in": "r²SCAN", "starting_structure": "a measured one from the Crystallography Open Database"}, "ground_state": {"method": "r²SCAN", "program": "dft", "energy_above_hull_meV_per_atom": 0, "magnetic_order": "none"}, "notes_on_the_results": {"notes": ["In so narrow a gap the coupling may have inverted the bands, which this calculation doesn't check.", "Without the coupling, the valence edge at Γ has three levels within 177 meV. With it, the second pair of levels there lies 88 meV lower than the first, and the third 373 meV lower. The closest fit to one threefold level has a split-off energy of 288 meV. That doesn't count as a value, since the coupling may have carried them past the other edge.", "Without the coupling, the conduction edge isn't a threefold level that lies clear of the other bands, so it gets no split-off energy.", "The remaining notes are on the crystal's structure and ground state.", "Learned potentials relaxed some other structures of this formula and put them higher, and DFT didn't calculate them, so one may still be lower.", "In r²SCAN, a gap as narrow as this crystal's is often half the real one, or less."]}, "run_times": {"this_property": ["r²SCAN+SOC single point with band energies (8 atoms, 100 k-points, with a search for the band edges over many further k-points): 9 s on 16 vCPUs (AMD EPYC)."]}}